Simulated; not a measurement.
{"material": "amorphous Ta₇₈Ni₂₂", "nominal_atomic_percent": {"Ni": 22.0, "Ta": 78.0}, "how_its_cells_were_made": "The learned potential PET-MAD-S 1.6 cooled 6 melts of about 100 atoms (starting temperature 2500 to 2900 K) at 20 to 23 K/ps, with its pressure corrected to DFT's, to 45% of their starting temperature, and then to 300 K in a few ps. VASP, in r²SCAN at one k-point, without spin, then relaxed each glass's atoms and volume at 0 K. So fast a quench leaves more disorder than a real glass has, and the composition may really crystallise or unmix.", "cell": "Number 6 of 6. One cell's values scatter about the glass's.", "atoms_in_the_cell": {"Ni": 22, "Ta": 78}, "structure": {"method": "A learned potential's quench, relaxed in r²SCAN by VASP.", "cubic_cell_side_angstrom": 11.878, "positions_angstrom": {"Ni": [[3.84, 8.02, 1.25], [5.02, 9.7, 9.56], [11.34, 0.63, 11.63], [11.02, 10.31, 0.78], [3.0, 4.91, 5.03], [0.92, 3.33, 6.69], [10.88, 7.35, 8.49], [4.44, 1.69, 3.46], [5.47, 9.04, 2.74], [2.71, 1.88, 1.77], [7.34, 9.68, 10.22], [1.52, 6.7, 0.27], [11.01, 5.03, 7.98], [9.55, 5.07, 6.11], [4.73, 6.26, 6.42], [7.3, 8.05, 4.09], [1.69, 11.45, 1.25], [6.14, 7.63, 10.84], [7.92, 2.12, 7.69], [3.27, 10.55, 11.49], [0.35, 8.1, 6.5], [1.26, 8.0, 9.41]], "Ta": [[9.55, 7.68, 5.81], [9.22, 4.26, 9.8], [0.82, 10.69, 10.76], [4.7, 0.39, 10.19], [4.34, 5.73, 0.48], [2.19, 0.26, 3.66], [8.64, 7.35, 10.57], [6.84, 0.96, 5.63], [7.26, 7.33, 1.59], [5.12, 2.63, 0.5], [3.39, 4.23, 7.44], [2.49, 5.73, 10.03], [8.04, 2.82, 0.31], [4.39, 11.78, 1.52], [3.0, 9.31, 3.27], [5.4, 3.81, 5.11], [9.74, 10.87, 10.16], [5.15, 1.87, 7.64], [5.62, 9.59, 0.29], [5.0, 8.72, 5.37], [2.13, 6.26, 2.67], [8.58, 9.55, 0.56], [3.35, 8.24, 7.76], [2.14, 1.35, 11.19], [11.83, 0.93, 8.99], [4.84, 10.92, 7.13], [1.25, 6.08, 7.66], [0.08, 1.6, 2.12], [6.99, 0.2, 11.87], [0.11, 8.04, 3.88], [4.82, 11.29, 4.37], [6.68, 2.41, 9.91], [6.54, 4.31, 7.73], [1.6, 3.35, 3.78], [9.4, 0.38, 1.39], [8.53, 6.23, 8.06], [4.83, 6.56, 3.53], [10.94, 3.02, 4.66], [9.41, 9.32, 3.28], [6.54, 8.38, 7.89], [3.28, 1.8, 5.64], [9.19, 9.2, 8.08], [0.08, 10.06, 8.08], [7.16, 10.82, 2.81], [0.38, 0.73, 5.94], [8.11, 3.41, 5.0], [7.17, 11.54, 8.64], [11.12, 8.54, 10.68], [9.44, 3.1, 2.52], [11.8, 10.74, 3.1], [11.69, 4.93, 2.14], [6.85, 1.75, 2.75], [4.0, 3.98, 2.67], [6.75, 5.06, 11.11], [1.96, 3.96, 0.47], [6.81, 4.62, 2.42], [10.84, 10.15, 5.57], [0.95, 3.59, 9.42], [11.52, 5.74, 10.8], [0.06, 5.54, 5.13], [9.2, 5.33, 0.71], [4.06, 3.46, 9.99], [2.51, 7.3, 5.28], [1.35, 8.93, 1.08], [10.29, 2.83, 7.38], [7.03, 6.14, 5.51], [7.74, 10.19, 5.78], [2.19, 10.23, 5.83], [9.42, 0.52, 4.28], [3.35, 8.24, 10.64], [5.03, 6.26, 9.14], [9.37, 5.9, 3.56], [9.3, 1.52, 9.95], [2.5, 1.52, 8.24], [2.68, 10.75, 8.83], [9.61, 0.12, 7.21], [11.07, 3.08, 11.76], [10.65, 7.56, 1.36]]}}, "density": {"method": "The volume that VASP's r²SCAN gave after the learned potential's quench.", "known_error": "Against 31 measured amorphous metals it was 3% high on average, and its root-mean-square error in a change was 9%.", "g_per_cm3": 15.3}, "resistivity": {"method": "Calculated by the Kubo–Greenwood formula, in r²SCAN without spin, by our plane-wave PAW DFT code, at 500 eV on a shifted 3×3×3 mesh. The formula's delta function is broadened to a half-width of 0.1 eV at 1/e of its height. The conductivity is averaged over the axes. The structure is VASP's relaxed one, with no thermal motion, so the temperature enters only by the Fermi function. Spin–orbit coupling, localisation beyond the cell, and a real sample's impurities, voids and surfaces are left out.", "known_error": "It narrowly missed our bar on 93 measured amorphous metals with under 40% of Mn, Fe and Co. It was about 10% low on average, and the root-mean-square error of the logarithm was 26% (32% among films), against 53% for one constant. By a split made afterwards, the 71 that are based on transition metals give 21% against 28%, with 83% of clearly different pairs in the right order, where our bar is 85%. All ten that measure over 300 µΩ cm came out at 0.4 to 0.7 of that. Only one of the 93 held nitrogen, and none was a boride or phosphide of an early transition metal.", "at_300_k_microohm_cm": 150.0, "at_other_broadenings_microohm_cm": {"0.05 eV": 153.0, "0.2 eV": 152.0, "0.4 eV": 144.0}, "notes_on_the_results": {"cautions": ["Among the checked alloys that were calculated at 100 to 200 µΩ cm, one constant did as well as this method (22%), so a small difference from another such alloy may not be real."]}}, "density_of_states": {"method": "Our sums over the same levels, in r²SCAN without spin, by our plane-wave PAW DFT code, each broadened by exp(−x²/s²) with s = 0.15 eV, and counting both spins.", "known_error": "It wasn't checked against measurements. A measured Sommerfeld coefficient is larger than the bare one, by the electrons' coupling to vibrations and spins.", "at_the_fermi_level_per_ev_and_atom": 0.83}, "run_times": ["r²SCAN ground state and Kubo–Greenwood sums in our DFT code (100 atoms): 374 s on 16 vCPUs (AMD EPYC)."]}